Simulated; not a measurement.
{"series": "A molecule breaks one of a surface atom's bonds (the etchant: MeOH; the proton's relay: none; the atom's end groups: F; the atom's bonds to the solid: 3; the kind of bond: an end group's)", "what_changes": "the surface and its site", "about": "These values are gathered from the members' own records, and the series may have further members that aren't given here. A pair of members is compared in the methods that have both. The methods disagree on it if two put it in opposite orders, each by more than any stated margin, and it's otherwise too close to tell if one is within that margin. Signs are counted likewise. A percentage is null where the mean size is within the margin. Agreement between methods doesn't show that they're right.", "quantities": [{"quantity": "the barrier from the lowest earlier minimum on the surface to the saddle, in eV", "methods_and_checks": [{"for": ["Ge(110), with one F on each top Ge atom; site 1; (*Ge)(*GeF)₂GeF; bond to F"], "about": "Plane-wave PAW DFT on slabs in the DFT code, with no zero-point terms. A learned potential proposed the structures, r²SCAN+rVV10 converged them, and any other method is a single point on those. Where 17 saddles from the same search were set against experiments, mostly for small molecules on silicon and metals, r²SCAN+rVV10's energy from the gas was off by 0.38 eV on average (70% of their mean size), and too low in 16. Against seven measured activation energies of eliminations from silanes, halodisilanes and germanes in the gas, r²SCAN+rVV10 with zero-point terms was off by 0.18 eV on average (8%), and missed our mark on the changes between like reactions (0.28 eV off, or about 100% of their mean size). On those molecules ωB97M-V (7%) and CCSD(T) (5%) met our marks. The highest step of one atom's removal didn't predict the measured activation energies of eight whole etches of Si and SiO₂, and missed our mark. Three of those, all by halogens or their atoms, had a stage for which no path to a stable product was found, and the other five were off by 0.8 eV on average (about 80%). RPBE has no dispersion term, so can put a state that dispersion binds, as it does a large adsorbed molecule, far too high. The methods' agreement is therefore also counted without it."}, {"for": ["Ge(111), with one F on each top Ge atom; site 1; (*Ge)₃GeF; bond to F"], "about": "Plane-wave PAW DFT on slabs in the DFT code, with no zero-point terms. A learned potential proposed the structures, r²SCAN+rVV10 converged them, and any other method is a single point on those. Where 17 saddles from the same search were set against experiments, mostly for small molecules on silicon and metals, r²SCAN+rVV10's energy from the gas was off by 0.38 eV on average (70% of their mean size), and too low in 16. Against seven measured activation energies of eliminations from silanes, halodisilanes and germanes in the gas, r²SCAN+rVV10 with zero-point terms was off by 0.18 eV on average (8%), and missed our mark on the changes between like reactions (0.28 eV off, or about 100% of their mean size). On those molecules ωB97M-V (7%) and CCSD(T) (5%) met our marks. The highest step of one atom's removal didn't predict the measured activation energies of eight whole etches of Si and SiO₂, and missed our mark. Three of those, all by halogens or their atoms, had a stage for which no path to a stable product was found, and the other five were off by 0.8 eV on average (about 80%). RPBE has no dispersion term, so can put a state that dispersion binds, as it does a large adsorbed molecule, far too high. The methods' agreement is therefore also counted without it. A value “on a cluster” is a hybrid's on the slab, corrected to the named method on a cluster that is cut from it, and so isn't independent of that hybrid's."}], "members": [{"member": "Ge(110), with one F on each top Ge atom; site 1; (*Ge)(*GeF)₂GeF; bond to F", "r²SCAN+rVV10": 0.61, "HSE06-D3(BJ)": 0.65, "rev-vdW-DF2": 0.46, "RPBE": 0.64, "ωB97M-V": 0.62}, {"member": "Ge(111), with one F on each top Ge atom; site 1; (*Ge)₃GeF; bond to F", "r²SCAN+rVV10": 0.46, "CCSD(T) on a cluster": 0.56, "HSE06-D3(BJ)": 0.48, "rev-vdW-DF2": 0.36, "RPBE": 0.47, "ωB97M-V": 0.49}], "agreement": {"margin": 0.03, "all methods but RPBE and CCSD(T) on a cluster": {"on_each_member's_sign": {"agree": 2, "disagree": 0}, "on_each_pair's_order": {"agree": 1, "disagree": 0}}, "all methods": {"on_each_member's_sign": {"agree": 2, "disagree": 0}, "on_each_pair's_order": {"agree": 1, "disagree": 0}}, "HSE06-D3(BJ) against r²SCAN+rVV10": {"on_each_member's_sign": {"agree": 2, "disagree": 0}, "on_each_pair's_order": {"agree": 1, "disagree": 0}, "mean_difference": 0.03, "mean_absolute_difference_as_percent_of_the_mean_size": 5.6, "mean_absolute_difference_in_changes_between_members_as_percent_of_their_mean_size": 13.3}, "rev-vdW-DF2 against r²SCAN+rVV10": {"on_each_member's_sign": {"agree": 2, "disagree": 0}, "on_each_pair's_order": {"agree": 1, "disagree": 0}, "mean_difference": -0.125, "mean_absolute_difference_as_percent_of_the_mean_size": 23.4, "mean_absolute_difference_in_changes_between_members_as_percent_of_their_mean_size": 33.3}, "ωB97M-V against r²SCAN+rVV10": {"on_each_member's_sign": {"agree": 2, "disagree": 0}, "on_each_pair's_order": {"agree": 1, "disagree": 0}, "mean_difference": 0.02, "mean_absolute_difference_as_percent_of_the_mean_size": 3.7, "mean_absolute_difference_in_changes_between_members_as_percent_of_their_mean_size": 13.3}, "RPBE against r²SCAN+rVV10": {"on_each_member's_sign": {"agree": 2, "disagree": 0}, "on_each_pair's_order": {"agree": 1, "disagree": 0}, "mean_difference": 0.02, "mean_absolute_difference_as_percent_of_the_mean_size": 3.7, "mean_absolute_difference_in_changes_between_members_as_percent_of_their_mean_size": 13.3}}}, {"quantity": "the largest rise on the whole way from the reactants to the products, any desorption included, in eV", "methods_and_checks": [{"for": ["Ge(110), with one F on each top Ge atom; site 1; (*Ge)(*GeF)₂GeF; bond to F"], "about": "Plane-wave PAW DFT on slabs in the DFT code, with no zero-point terms. A learned potential proposed the structures, r²SCAN+rVV10 converged them, and any other method is a single point on those. Where 17 saddles from the same search were set against experiments, mostly for small molecules on silicon and metals, r²SCAN+rVV10's energy from the gas was off by 0.38 eV on average (70% of their mean size), and too low in 16. Against seven measured activation energies of eliminations from silanes, halodisilanes and germanes in the gas, r²SCAN+rVV10 with zero-point terms was off by 0.18 eV on average (8%), and missed our mark on the changes between like reactions (0.28 eV off, or about 100% of their mean size). On those molecules ωB97M-V (7%) and CCSD(T) (5%) met our marks. The highest step of one atom's removal didn't predict the measured activation energies of eight whole etches of Si and SiO₂, and missed our mark. Three of those, all by halogens or their atoms, had a stage for which no path to a stable product was found, and the other five were off by 0.8 eV on average (about 80%). RPBE has no dispersion term, so can put a state that dispersion binds, as it does a large adsorbed molecule, far too high. The methods' agreement is therefore also counted without it."}, {"for": ["Ge(111), with one F on each top Ge atom; site 1; (*Ge)₃GeF; bond to F"], "about": "Plane-wave PAW DFT on slabs in the DFT code, with no zero-point terms. A learned potential proposed the structures, r²SCAN+rVV10 converged them, and any other method is a single point on those. Where 17 saddles from the same search were set against experiments, mostly for small molecules on silicon and metals, r²SCAN+rVV10's energy from the gas was off by 0.38 eV on average (70% of their mean size), and too low in 16. Against seven measured activation energies of eliminations from silanes, halodisilanes and germanes in the gas, r²SCAN+rVV10 with zero-point terms was off by 0.18 eV on average (8%), and missed our mark on the changes between like reactions (0.28 eV off, or about 100% of their mean size). On those molecules ωB97M-V (7%) and CCSD(T) (5%) met our marks. The highest step of one atom's removal didn't predict the measured activation energies of eight whole etches of Si and SiO₂, and missed our mark. Three of those, all by halogens or their atoms, had a stage for which no path to a stable product was found, and the other five were off by 0.8 eV on average (about 80%). RPBE has no dispersion term, so can put a state that dispersion binds, as it does a large adsorbed molecule, far too high. The methods' agreement is therefore also counted without it. A value “on a cluster” is a hybrid's on the slab, corrected to the named method on a cluster that is cut from it, and so isn't independent of that hybrid's."}], "members": [{"member": "Ge(110), with one F on each top Ge atom; site 1; (*Ge)(*GeF)₂GeF; bond to F", "r²SCAN+rVV10": 0.72, "HSE06-D3(BJ)": 0.65, "rev-vdW-DF2": 0.6, "RPBE": 0.64, "ωB97M-V": 0.65}, {"member": "Ge(111), with one F on each top Ge atom; site 1; (*Ge)₃GeF; bond to F", "r²SCAN+rVV10": 0.65, "CCSD(T) on a cluster": 0.56, "HSE06-D3(BJ)": 0.48, "rev-vdW-DF2": 0.52, "RPBE": 0.57, "ωB97M-V": 0.63}], "agreement": {"margin": 0.03, "all methods but RPBE and CCSD(T) on a cluster": {"on_each_member's_sign": {"agree": 2, "disagree": 0}, "on_each_pair's_order": {"agree": 0, "disagree": 0, "too_close_to_tell": 1}}, "all methods": {"on_each_member's_sign": {"agree": 2, "disagree": 0}, "on_each_pair's_order": {"agree": 0, "disagree": 0, "too_close_to_tell": 1}}, "HSE06-D3(BJ) against r²SCAN+rVV10": {"on_each_member's_sign": {"agree": 2, "disagree": 0}, "on_each_pair's_order": {"agree": 1, "disagree": 0}, "mean_difference": -0.12, "mean_absolute_difference_as_percent_of_the_mean_size": 17.5, "mean_absolute_difference_in_changes_between_members_as_percent_of_their_mean_size": 142.9}, "rev-vdW-DF2 against r²SCAN+rVV10": {"on_each_member's_sign": {"agree": 2, "disagree": 0}, "on_each_pair's_order": {"agree": 1, "disagree": 0}, "mean_difference": -0.125, "mean_absolute_difference_as_percent_of_the_mean_size": 18.2, "mean_absolute_difference_in_changes_between_members_as_percent_of_their_mean_size": 14.3}, "ωB97M-V against r²SCAN+rVV10": {"on_each_member's_sign": {"agree": 2, "disagree": 0}, "on_each_pair's_order": {"agree": 0, "disagree": 0, "too_close_to_tell": 1}, "mean_difference": -0.045, "mean_absolute_difference_as_percent_of_the_mean_size": 6.6, "mean_absolute_difference_in_changes_between_members_as_percent_of_their_mean_size": 71.4}, "RPBE against r²SCAN+rVV10": {"on_each_member's_sign": {"agree": 2, "disagree": 0}, "on_each_pair's_order": {"agree": 1, "disagree": 0}, "mean_difference": -0.08, "mean_absolute_difference_as_percent_of_the_mean_size": 11.7, "mean_absolute_difference_in_changes_between_members_as_percent_of_their_mean_size": 0.0}}}, {"quantity": "the saddle's energy from the gas, in eV", "methods_and_checks": [{"for": ["Ge(110), with one F on each top Ge atom; site 1; (*Ge)(*GeF)₂GeF; bond to F"], "about": "Plane-wave PAW DFT on slabs in the DFT code, with no zero-point terms. A learned potential proposed the structures, r²SCAN+rVV10 converged them, and any other method is a single point on those. Where 17 saddles from the same search were set against experiments, mostly for small molecules on silicon and metals, r²SCAN+rVV10's energy from the gas was off by 0.38 eV on average (70% of their mean size), and too low in 16. Against seven measured activation energies of eliminations from silanes, halodisilanes and germanes in the gas, r²SCAN+rVV10 with zero-point terms was off by 0.18 eV on average (8%), and missed our mark on the changes between like reactions (0.28 eV off, or about 100% of their mean size). On those molecules ωB97M-V (7%) and CCSD(T) (5%) met our marks. The highest step of one atom's removal didn't predict the measured activation energies of eight whole etches of Si and SiO₂, and missed our mark. Three of those, all by halogens or their atoms, had a stage for which no path to a stable product was found, and the other five were off by 0.8 eV on average (about 80%). RPBE has no dispersion term, so can put a state that dispersion binds, as it does a large adsorbed molecule, far too high. The methods' agreement is therefore also counted without it."}, {"for": ["Ge(111), with one F on each top Ge atom; site 1; (*Ge)₃GeF; bond to F"], "about": "Plane-wave PAW DFT on slabs in the DFT code, with no zero-point terms. A learned potential proposed the structures, r²SCAN+rVV10 converged them, and any other method is a single point on those. Where 17 saddles from the same search were set against experiments, mostly for small molecules on silicon and metals, r²SCAN+rVV10's energy from the gas was off by 0.38 eV on average (70% of their mean size), and too low in 16. Against seven measured activation energies of eliminations from silanes, halodisilanes and germanes in the gas, r²SCAN+rVV10 with zero-point terms was off by 0.18 eV on average (8%), and missed our mark on the changes between like reactions (0.28 eV off, or about 100% of their mean size). On those molecules ωB97M-V (7%) and CCSD(T) (5%) met our marks. The highest step of one atom's removal didn't predict the measured activation energies of eight whole etches of Si and SiO₂, and missed our mark. Three of those, all by halogens or their atoms, had a stage for which no path to a stable product was found, and the other five were off by 0.8 eV on average (about 80%). RPBE has no dispersion term, so can put a state that dispersion binds, as it does a large adsorbed molecule, far too high. The methods' agreement is therefore also counted without it. A value “on a cluster” is a hybrid's on the slab, corrected to the named method on a cluster that is cut from it, and so isn't independent of that hybrid's."}], "members": [{"member": "Ge(110), with one F on each top Ge atom; site 1; (*Ge)(*GeF)₂GeF; bond to F", "r²SCAN+rVV10": -0.16, "HSE06-D3(BJ)": 0.0, "rev-vdW-DF2": -0.21, "RPBE": 0.52, "ωB97M-V": -0.13}, {"member": "Ge(111), with one F on each top Ge atom; site 1; (*Ge)₃GeF; bond to F", "r²SCAN+rVV10": -0.23, "CCSD(T) on a cluster": -0.11, "HSE06-D3(BJ)": -0.07, "rev-vdW-DF2": -0.22, "RPBE": 0.57, "ωB97M-V": -0.21}], "agreement": {"margin": 0.03, "all methods but RPBE and CCSD(T) on a cluster": {"on_each_member's_sign": {"agree": 1, "disagree": 0, "too_close_to_tell": 1}, "on_each_pair's_order": {"agree": 0, "disagree": 0, "too_close_to_tell": 1}}, "all methods": {"on_each_member's_sign": {"agree": 0, "disagree": 2}, "on_each_pair's_order": {"agree": 0, "disagree": 1}}, "HSE06-D3(BJ) against r²SCAN+rVV10": {"on_each_member's_sign": {"agree": 1, "disagree": 0, "too_close_to_tell": 1}, "on_each_pair's_order": {"agree": 1, "disagree": 0}, "mean_difference": 0.16, "mean_absolute_difference_as_percent_of_the_mean_size": 82.1, "mean_absolute_difference_in_changes_between_members_as_percent_of_their_mean_size": 0.0}, "rev-vdW-DF2 against r²SCAN+rVV10": {"on_each_member's_sign": {"agree": 2, "disagree": 0}, "on_each_pair's_order": {"agree": 0, "disagree": 0, "too_close_to_tell": 1}, "mean_difference": -0.02, "mean_absolute_difference_as_percent_of_the_mean_size": 15.4, "mean_absolute_difference_in_changes_between_members_as_percent_of_their_mean_size": 85.7}, "ωB97M-V against r²SCAN+rVV10": {"on_each_member's_sign": {"agree": 2, "disagree": 0}, "on_each_pair's_order": {"agree": 1, "disagree": 0}, "mean_difference": 0.025, "mean_absolute_difference_as_percent_of_the_mean_size": 12.8, "mean_absolute_difference_in_changes_between_members_as_percent_of_their_mean_size": 14.3}, "RPBE against r²SCAN+rVV10": {"on_each_member's_sign": {"agree": 0, "disagree": 2}, "on_each_pair's_order": {"agree": 0, "disagree": 1}, "mean_difference": 0.74, "mean_absolute_difference_as_percent_of_the_mean_size": 379.5, "mean_absolute_difference_in_changes_between_members_as_percent_of_their_mean_size": 171.4}}}, {"quantity": "the adsorption energy, in eV", "methods_and_checks": [{"for": ["Ge(110), with one F on each top Ge atom; site 1; (*Ge)(*GeF)₂GeF; bond to F"], "about": "Plane-wave PAW DFT on slabs in the DFT code, with no zero-point terms. A learned potential proposed the structures, r²SCAN+rVV10 converged them, and any other method is a single point on those. Where 17 saddles from the same search were set against experiments, mostly for small molecules on silicon and metals, r²SCAN+rVV10's energy from the gas was off by 0.38 eV on average (70% of their mean size), and too low in 16. Against seven measured activation energies of eliminations from silanes, halodisilanes and germanes in the gas, r²SCAN+rVV10 with zero-point terms was off by 0.18 eV on average (8%), and missed our mark on the changes between like reactions (0.28 eV off, or about 100% of their mean size). On those molecules ωB97M-V (7%) and CCSD(T) (5%) met our marks. The highest step of one atom's removal didn't predict the measured activation energies of eight whole etches of Si and SiO₂, and missed our mark. Three of those, all by halogens or their atoms, had a stage for which no path to a stable product was found, and the other five were off by 0.8 eV on average (about 80%). RPBE has no dispersion term, so can put a state that dispersion binds, as it does a large adsorbed molecule, far too high. The methods' agreement is therefore also counted without it."}, {"for": ["Ge(111), with one F on each top Ge atom; site 1; (*Ge)₃GeF; bond to F"], "about": "Plane-wave PAW DFT on slabs in the DFT code, with no zero-point terms. A learned potential proposed the structures, r²SCAN+rVV10 converged them, and any other method is a single point on those. Where 17 saddles from the same search were set against experiments, mostly for small molecules on silicon and metals, r²SCAN+rVV10's energy from the gas was off by 0.38 eV on average (70% of their mean size), and too low in 16. Against seven measured activation energies of eliminations from silanes, halodisilanes and germanes in the gas, r²SCAN+rVV10 with zero-point terms was off by 0.18 eV on average (8%), and missed our mark on the changes between like reactions (0.28 eV off, or about 100% of their mean size). On those molecules ωB97M-V (7%) and CCSD(T) (5%) met our marks. The highest step of one atom's removal didn't predict the measured activation energies of eight whole etches of Si and SiO₂, and missed our mark. Three of those, all by halogens or their atoms, had a stage for which no path to a stable product was found, and the other five were off by 0.8 eV on average (about 80%). RPBE has no dispersion term, so can put a state that dispersion binds, as it does a large adsorbed molecule, far too high. The methods' agreement is therefore also counted without it. A value “on a cluster” is a hybrid's on the slab, corrected to the named method on a cluster that is cut from it, and so isn't independent of that hybrid's."}], "members": [{"member": "Ge(110), with one F on each top Ge atom; site 1; (*Ge)(*GeF)₂GeF; bond to F", "r²SCAN+rVV10": -0.77, "HSE06-D3(BJ)": -0.64, "rev-vdW-DF2": -0.67, "RPBE": -0.12, "ωB97M-V": -0.75}, {"member": "Ge(111), with one F on each top Ge atom; site 1; (*Ge)₃GeF; bond to F", "r²SCAN+rVV10": -0.69, "CCSD(T) on a cluster": -0.67, "HSE06-D3(BJ)": -0.55, "rev-vdW-DF2": -0.59, "RPBE": 0.1, "ωB97M-V": -0.7}], "agreement": {"margin": 0.03, "all methods but RPBE and CCSD(T) on a cluster": {"on_each_member's_sign": {"agree": 2, "disagree": 0}, "on_each_pair's_order": {"agree": 1, "disagree": 0}}, "all methods": {"on_each_member's_sign": {"agree": 1, "disagree": 1}, "on_each_pair's_order": {"agree": 1, "disagree": 0}}, "HSE06-D3(BJ) against r²SCAN+rVV10": {"on_each_member's_sign": {"agree": 2, "disagree": 0}, "on_each_pair's_order": {"agree": 1, "disagree": 0}, "mean_difference": 0.135, "mean_absolute_difference_as_percent_of_the_mean_size": 18.5, "mean_absolute_difference_in_changes_between_members_as_percent_of_their_mean_size": 12.5}, "rev-vdW-DF2 against r²SCAN+rVV10": {"on_each_member's_sign": {"agree": 2, "disagree": 0}, "on_each_pair's_order": {"agree": 1, "disagree": 0}, "mean_difference": 0.1, "mean_absolute_difference_as_percent_of_the_mean_size": 13.7, "mean_absolute_difference_in_changes_between_members_as_percent_of_their_mean_size": 0.0}, "ωB97M-V against r²SCAN+rVV10": {"on_each_member's_sign": {"agree": 2, "disagree": 0}, "on_each_pair's_order": {"agree": 1, "disagree": 0}, "mean_difference": 0.005, "mean_absolute_difference_as_percent_of_the_mean_size": 2.1, "mean_absolute_difference_in_changes_between_members_as_percent_of_their_mean_size": 37.5}, "RPBE against r²SCAN+rVV10": {"on_each_member's_sign": {"agree": 1, "disagree": 1}, "on_each_pair's_order": {"agree": 1, "disagree": 0}, "mean_difference": 0.72, "mean_absolute_difference_as_percent_of_the_mean_size": 98.6, "mean_absolute_difference_in_changes_between_members_as_percent_of_their_mean_size": 175.0}}}, {"quantity": "the reaction energy, in eV", "methods_and_checks": [{"for": ["Ge(110), with one F on each top Ge atom; site 1; (*Ge)(*GeF)₂GeF; bond to F"], "about": "Plane-wave PAW DFT on slabs in the DFT code, with no zero-point terms. A learned potential proposed the structures, r²SCAN+rVV10 converged them, and any other method is a single point on those. Where 17 saddles from the same search were set against experiments, mostly for small molecules on silicon and metals, r²SCAN+rVV10's energy from the gas was off by 0.38 eV on average (70% of their mean size), and too low in 16. Against seven measured activation energies of eliminations from silanes, halodisilanes and germanes in the gas, r²SCAN+rVV10 with zero-point terms was off by 0.18 eV on average (8%), and missed our mark on the changes between like reactions (0.28 eV off, or about 100% of their mean size). On those molecules ωB97M-V (7%) and CCSD(T) (5%) met our marks. The highest step of one atom's removal didn't predict the measured activation energies of eight whole etches of Si and SiO₂, and missed our mark. Three of those, all by halogens or their atoms, had a stage for which no path to a stable product was found, and the other five were off by 0.8 eV on average (about 80%). RPBE has no dispersion term, so can put a state that dispersion binds, as it does a large adsorbed molecule, far too high. The methods' agreement is therefore also counted without it."}, {"for": ["Ge(111), with one F on each top Ge atom; site 1; (*Ge)₃GeF; bond to F"], "about": "Plane-wave PAW DFT on slabs in the DFT code, with no zero-point terms. A learned potential proposed the structures, r²SCAN+rVV10 converged them, and any other method is a single point on those. Where 17 saddles from the same search were set against experiments, mostly for small molecules on silicon and metals, r²SCAN+rVV10's energy from the gas was off by 0.38 eV on average (70% of their mean size), and too low in 16. Against seven measured activation energies of eliminations from silanes, halodisilanes and germanes in the gas, r²SCAN+rVV10 with zero-point terms was off by 0.18 eV on average (8%), and missed our mark on the changes between like reactions (0.28 eV off, or about 100% of their mean size). On those molecules ωB97M-V (7%) and CCSD(T) (5%) met our marks. The highest step of one atom's removal didn't predict the measured activation energies of eight whole etches of Si and SiO₂, and missed our mark. Three of those, all by halogens or their atoms, had a stage for which no path to a stable product was found, and the other five were off by 0.8 eV on average (about 80%). RPBE has no dispersion term, so can put a state that dispersion binds, as it does a large adsorbed molecule, far too high. The methods' agreement is therefore also counted without it. A value “on a cluster” is a hybrid's on the slab, corrected to the named method on a cluster that is cut from it, and so isn't independent of that hybrid's."}], "members": [{"member": "Ge(110), with one F on each top Ge atom; site 1; (*Ge)(*GeF)₂GeF; bond to F", "r²SCAN+rVV10": -0.05, "HSE06-D3(BJ)": -0.09, "rev-vdW-DF2": -0.07, "RPBE": 0.22, "ωB97M-V": -0.1}, {"member": "Ge(111), with one F on each top Ge atom; site 1; (*Ge)₃GeF; bond to F", "r²SCAN+rVV10": -0.04, "CCSD(T) on a cluster": -0.16, "HSE06-D3(BJ)": -0.09, "rev-vdW-DF2": -0.07, "RPBE": 0.21, "ωB97M-V": -0.07}], "agreement": {"margin": 0.03, "all methods but RPBE and CCSD(T) on a cluster": {"on_each_member's_sign": {"agree": 2, "disagree": 0}, "on_each_pair's_order": {"agree": 0, "disagree": 0, "too_close_to_tell": 1}}, "all methods": {"on_each_member's_sign": {"agree": 0, "disagree": 2}, "on_each_pair's_order": {"agree": 0, "disagree": 0, "too_close_to_tell": 1}}, "HSE06-D3(BJ) against r²SCAN+rVV10": {"on_each_member's_sign": {"agree": 2, "disagree": 0}, "on_each_pair's_order": {"agree": 0, "disagree": 0, "too_close_to_tell": 1}, "mean_difference": -0.045, "mean_absolute_difference_as_percent_of_the_mean_size": 100.0, "mean_absolute_difference_in_changes_between_members_as_percent_of_their_mean_size": null}, "rev-vdW-DF2 against r²SCAN+rVV10": {"on_each_member's_sign": {"agree": 2, "disagree": 0}, "on_each_pair's_order": {"agree": 0, "disagree": 0, "too_close_to_tell": 1}, "mean_difference": -0.025, "mean_absolute_difference_as_percent_of_the_mean_size": 55.6, "mean_absolute_difference_in_changes_between_members_as_percent_of_their_mean_size": null}, "ωB97M-V against r²SCAN+rVV10": {"on_each_member's_sign": {"agree": 2, "disagree": 0}, "on_each_pair's_order": {"agree": 0, "disagree": 0, "too_close_to_tell": 1}, "mean_difference": -0.04, "mean_absolute_difference_as_percent_of_the_mean_size": 88.9, "mean_absolute_difference_in_changes_between_members_as_percent_of_their_mean_size": null}, "RPBE against r²SCAN+rVV10": {"on_each_member's_sign": {"agree": 0, "disagree": 2}, "on_each_pair's_order": {"agree": 0, "disagree": 0, "too_close_to_tell": 1}, "mean_difference": 0.26, "mean_absolute_difference_as_percent_of_the_mean_size": 577.8, "mean_absolute_difference_in_changes_between_members_as_percent_of_their_mean_size": null}}}]}